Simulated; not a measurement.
{"formula": "Mg2FeAsO6", "space_group": "R3", "property": "magnetocrystalline anisotropy and orbital moments", "method": {"name": "r²SCAN with spin–orbit coupling, in the projected form, by second variation", "program": "dft", "known_error": "On insulators with first-row d³ or high-spin d⁵ ions in our tests, it missed the measured anisotropy by up to 0.35 meV per magnetic atom. On eight of those in the DFT code, second variation missed by up to 0.13 meV, which was half of that crystal's measured value, and gave the wrong sign for one with a tiny anisotropy. r²SCAN has no unique form for spins that can tilt. On 60 random magnets with small cells, in the DFT code but with older PAW data and coarser k-meshes, the spin–orbit part in its multicollinear form, which we trust less, differed from the projected form's by a median of 21%, and had the other sign for 6. In the projected form, second variation came within 10% of self-consistent runs for 56 of the 58 of those that had both."}, "notes": ["The anisotropy is for 0 K, and includes the dipolar energy. We haven't tested the orbital moments against measurements.", "An element's sites are numbered as they come in the structure.", "The remaining notes are on the crystal's structure and ground state.", "In our tests on oxides, the gap in r²SCAN with a U missed measured ones by 0.5 eV on average, and was about as often too wide as too narrow.", "r²SCAN+U can choose the wrong magnetic order, or give one to a crystal that really has none."], "values": {"anisotropy_constant_MJ_per_m3": 0.026, "anisotropy_energy_meV_per_magnetic_atom": 0.016, "easy_axis": "[0.06 1 0.02]", "hard_axis": "[1 0.51 −0.32]", "direction_is_clear_of_the_known_error": false, "orbital_moments_μB": {"spins along [0.06 1 0.02]": {"Fe": 0.016}, "spins along [1 0.41 0.33]": {"Fe": 0.016}}}, "structure": {"cell": {"a": 5.029, "c": 13.403}, "sites": [["Mg", "3a", 0, 0, 0], ["Mg", "3a", 0, 0, 0.493], ["Fe", "3a", 0, 0, 0.2126], ["As", "3a", 0, 0, 0.7026], ["O", "9b", 0.0042, 0.3775, 0.4366], ["O", "9b", 0.0551, 0.6867, 0.2775]], "relaxed_in": "r²SCAN+U (U = 2.5 eV on Fe)", "starting_structure": "a calculated one from the Alexandria database"}, "ground_state": {"method": "r²SCAN+U", "program": "dft", "energy_above_hull_meV_per_atom": 80, "magnetic_order": "antiferromagnetic"}, "notes_on_the_results": {"notes": ["In the calculated order, spins are opposed in 2/3 of the Fe–Fe pairs at 5.03 Å and in 2/3 at 5.33 Å. The real crystal's pattern can be another.", "Spin–orbit coupling is added to the collinear state by second variation. In r²SCAN the spin moments within atomic spheres are Fe ±3.84, O1 ±0.05, O2 ±0.13 μB. This calculation leaves out the U, so its moments and gap differ from the ground state's. Without spin–orbit coupling, and on a rough k-mesh, the gap is about 1.9 eV.", "The easiest direction comes out as [0.06 1 0.02]. Spins along [1 0.41 0.33] cost 0.0158 meV per magnetic atom more, and along [1 0.51 −0.32], the hardest, 0.0635. The barrier between the first two is K = 0.0258 MJ/m³, to within about 0.0001 from the k-points and their smearing. K is less than semilocal functionals usually miss by in an insulator, so which direction is easier isn't settled. The order has less symmetry than the crystal, and this is for the domain whose spins are reversed by the shortest step along [110] and kept by that along b.", "In meV per magnetic atom, the energy along [1 0.41 0.33] less that along [0.06 1 0.02] is made of +0.0033 from spin–orbit coupling in second variation and +0.0125 from the dipolar fields between the atoms (without a sample's shape). Half the change in each element's spin–orbit energy is Mg +0.0002, Fe +0.0048, As +0.0005, O −0.0019. That splits what two elements cause together equally between them, and would add up to the first part if second order were exact.", "Orbital moments are means over a site's atoms, projected on orthogonalised (Löwdin) atomic orbitals, in second variation, and positive where parallel to the atom's spin.", "The dipolar part is summed over the spin density of the run without spin–orbit coupling. It leaves out each atom's field on itself, taking an atom to be all the points that lie nearest to it. With touching spheres as the atoms, it would be +0.0103 meV per magnetic atom, in place of +0.0125.", "In its projected form, r²SCAN sees the spin density only along the direction that is being tested, so a tilt of the spins away from that direction has no exchange field.", "The finest k-mesh has 480 points, with a smearing of 0.05 eV. The directions are compared by their free energies at that smearing. The PAW data and the cutoff, of 594 eV, are the defaults of the DFT code."]}, "run_times": {"this_property": ["r²SCAN single point (20 atoms, 60 k-points, spin-polarised): 48 s on 4 vCPUs (Intel Xeon).", "NumPy and SciPy, dipolar sum over the spin density: 14 s on 4 vCPUs (Intel Xeon).", "r²SCAN single point with force-theorem magnetic anisotropy, continued from the converged state (20 atoms, 60 k-points, 480-point k-mesh for the non-self-consistent bands, spin-polarised): 8.7 min on 4 vCPUs (Intel Xeon).", "Together these used 39 vCPU-minutes."]}}